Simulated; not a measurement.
{"formula": "Ba3SnN", "space_group": "P6_3/mmc", "property": "plasma frequency and Fermi velocity", "method": {"name": "r²SCAN+rVV10", "program": "The DFT code and BoltzTraP2 26.3.1", "known_error": "In our tests on 28 metals, its plasma frequencies missed the measured ones by 13% in the median and were mostly too high, most of all in the magnets Fe and FeSn, at 1.7 and 2.6 times the measured."}, "notes": ["BoltzTraP2 interpolated the bands from 152 irreducible k-points. The sums over the Fermi surface are at 300 K, without spin–orbit coupling. The plasma frequency is Drude's, unscreened. All electrons are taken to have one mean free path λ, which isn't calculated. Correlations that make electrons heavier are left out.", "These are the figures of the magnetic order that is given, and can change much with that order."], "caution": "The crystal's structure or ground state is in some doubt; see the notes after the results.", "structure": {"cell": {"a": 7.641, "c": 6.657}, "sites": [["Ba", "6h", 0.8417, 0.6834, 0.25], ["Sn", "2c", "1/3", "2/3", 0.25], ["N", "2a", 0, 0, 0]], "relaxed_in": "r²SCAN+rVV10", "starting_structure": "a calculated one, made by putting other elements into a structure from the Materials Project or the Crystallography Open Database and relaxing it with the learned potential PET-OMat"}, "values": {"plasma_frequency_eV": 2.17, "rms_fermi_velocity_1e5_m_per_s": 3.12, "resistivity_times_mean_free_path_1e-16_ohm_m2": 33.8, "lowest_plasma_frequency_eV": 1.8, "highest_plasma_frequency_eV": 2.33, "resistivity_times_mean_free_path_along_best_axis_1e-16_ohm_m2": 29.3, "resistivity_times_mean_free_path_along_worst_axis_1e-16_ohm_m2": 48.9, "spin_polarisation_of_current_percent": -53}, "ground_state": {"method": "r²SCAN+rVV10", "program": "dft", "energy_above_hull_meV_per_atom": 13, "magnetic_order": "ferromagnetic"}, "notes_on_the_results": {"notes": ["The plasma frequency is 2.33 eV in the ab plane and 1.80 along c, with a root mean square of 2.17.", "The resistivity times λ is 29.3 × 10⁻¹⁶ Ω m² in the ab plane and 48.9 along c, with a harmonic mean of 33.8.", "The mean plasma frequency is 1.05 eV for the majority spin and 1.90 eV for the minority spin, which add in squares. In these sums the two spins have 0.16 and 0.47 states per eV and atom, with root-mean-square velocities of 3.00 and 3.15 × 10⁵ m/s. With one relaxation time, the current's spin polarisation is 53%, in favour of the minority spin.", "The remaining notes are on the crystal's structure and ground state.", "DFT often gives a metal weak moments that the real one lacks, so this one's may not be real."]}, "run_times": {"this_property": ["r²SCAN+rVV10 single point with band energies, 5 runs (10 atoms, 384 k-points, spin-polarised): from 17 s (bands at 28 k-points) to 54 s (bands at 320 k-points) on 16 vCPUs (AMD EPYC), summing to 2.7 min.", "BoltzTraP2, band interpolation and Boltzmann transport, 3 runs (10 atoms): from 3 s (11 bands, 28 irreducible k-points) to 4 s (12 bands, 152 irreducible k-points) on 4 vCPUs (AMD EPYC), summing to 10 s.", "Together these used 43 vCPU-minutes."]}}